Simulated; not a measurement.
{"formula": "Na2CaNpBr8", "space_group": "P2/m", "property": "orbital make-up of the electronic states", "method": {"name": "r²SCAN+U (U = 1 eV on Np), with Löwdin's projections of the states", "program": "dft", "known_error": "We haven't tested it with a U on an f shell, and without a U another choice of orbitals often changes a share by 10 to 60% of itself, and typically moves a centre by 0.1 eV, or by 0.3 for an early metal's d and 0.7 for a metal's p."}, "notes": ["The DFT code projects the states on free atoms' orbitals, made orthogonal by Löwdin's method, and our own script averages over energy, so counts and shares are approximate.", "A shell's centre is the mean energy of the middle 80% of its filled states, over all its element's atoms, and its marks are the means around their 10% and 90% points. Its count includes its share of the bonds, so a formally empty shell has one too.", "Energies are from the valence-band top, and states are counted down to −12 eV, or −17 for Np 6d and Br 4p. A shell may have gaps between its marks, so its centre is a mean and needn't be a level. Weight in a distant band can pull a mark far out, and the centre too.", "The U lowers the filled states of the shell that it acts on and raises the empty ones, so these figures depend on its size.", "In reality the 5f states of Np are much changed by spin–orbit coupling and by correlation, which are left out, so their figures are only a rough guide.", "The shares of the highest filled and the lowest empty state are means over any states that are degenerate with them. Those within 0.3 eV can differ, since a flatter band nearby can outweigh that state.", "The rest of the states lies in shells that aren't named, such as most elements' outer s, or in no orbital, as between the atoms. Most metals' empty p shells aren't projected on, so their neighbours' counts and shares take in part of that weight.", "The empty d shell of Ca is projected on for the shares, and not for the counts.", "The d shells of Ca and Np are wide enough to take in part of the neighbours' states, so their weight in the filled states can be too high.", "These states are calculated without spin–orbit coupling, which would split Br 4p.", "The remaining notes are on the crystal's structure and ground state.", "The ground state's moments on neptunium are the spins alone, without the orbital moments that spin–orbit coupling brings. The real moments on neptunium, and their order, may be quite different, or they may vanish.", "r²SCAN+U can choose the wrong magnetic order, or give one to a crystal that really has none."], "caution": "The crystal's structure or ground state is in some doubt; see the notes after the results.", "values": {"filled_shells": {"Np 6d": {"electrons_per_atom": 2.2, "centre_eV": null, "lower_mark_eV": null, "upper_mark_eV": -1.8}, "Np 5f": {"electrons_per_atom": 3.8, "centre_eV": -1.5, "lower_mark_eV": -2.1, "upper_mark_eV": -0.7}, "Br 4p": {"electrons_per_atom": 5.5, "centre_eV": -1.46, "lower_mark_eV": -2.7, "upper_mark_eV": -0.3}}, "shares_within_0.3_eV_of_the_valence_band_top_percent": {"Br 4p": 97, "Ca 3d": 1, "Np 5f": 1, "the rest": 1}, "shares_within_0.3_eV_of_the_conduction_band_bottom_percent": {"Np 5f": 83, "Br 4p": 15, "the rest": 1}, "shares_of_the_highest_filled_state_percent": {"Br 4p": 98, "Np 5f": 1, "the rest": 1}, "shares_of_the_lowest_empty_state_percent": {"Np 5f": 83, "Br 4p": 15, "the rest": 2}}, "structure": {"cell": {"a": 6.635, "b": 8.666, "c": 6.998, "beta": 93.1}, "sites": [["Na", "2i", 0, 0.2366, 0], ["Ca", "1g", 0.5, 0, 0.5], ["Np", "1h", 0.5, 0.5, 0.5], ["Br", "2m", 0.2389, 0, 0.1751], ["Br", "2n", 0.2444, 0.5, 0.1752], ["Br", "4o", 0.2712, 0.2656, 0.6546]], "relaxed_in": "r²SCAN+U (U = 1 eV on Np)", "starting_structure": "a calculated one from the Alexandria database"}, "ground_state": {"method": "r²SCAN+U", "program": "dft", "energy_above_hull_meV_per_atom": 28, "magnetic_order": "antiferromagnetic", "kind_of_order_is_decided_in_this_method": false}, "notes_on_the_results": {"notes": ["Part of Np 6d lies far down, among the s bands, which pull its lower mark down to −14.0 eV, and can pull its centre too, which comes out at −4.05 eV, so neither is given as a value.", "The remaining notes are on the crystal's structure and ground state.", "The magnetic order is undecided, since the lowest states are too close to rank with confidence.", "The electrons with a U may settle in several states, and this is the lowest that a search found in this cell."]}, "run_times": {"this_property": ["r²SCAN+U single point with density of states, 2 runs (24 atoms, 36 k-points, 288-point k-mesh for the density of states, spin-polarised): 2.0 to 2.7 min each on 16 vCPUs (Intel Xeon).", "Of these, the runs added for the analysis of the shells (methods run: r²SCAN+U) used 32 vCPU-minutes.", "Of these, the runs added for the analysis of the band edges (methods run: r²SCAN+U) used 43 vCPU-minutes.", "A calculation may also rest on runs that weren't added for it."]}}